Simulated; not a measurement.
{"formula": "Y5Al3", "space_group": "I4/mcm", "property": "plasma frequency and Fermi velocity", "method": {"name": "r²SCAN", "program": "The DFT code and BoltzTraP2 26.3.1", "known_error": "In our tests on 28 metals, its plasma frequencies missed the measured ones by 13% in the median and were mostly too high, most of all in the magnets Fe and FeSn, at 1.7 and 2.6 times the measured."}, "notes": ["BoltzTraP2 interpolated the bands from 7017 irreducible k-points. The sums over the Fermi surface are at 300 K, without spin–orbit coupling. The plasma frequency is Drude's, unscreened. All electrons are taken to have one mean free path λ, which isn't calculated. Correlations that make electrons heavier are left out."], "values": {"plasma_frequency_eV": 2.34, "rms_fermi_velocity_1e5_m_per_s": 2.76, "resistivity_times_mean_free_path_1e-16_ohm_m2": 26.6, "lowest_plasma_frequency_eV": 1.76, "highest_plasma_frequency_eV": 3.2, "resistivity_times_mean_free_path_along_best_axis_1e-16_ohm_m2": 15.1, "resistivity_times_mean_free_path_along_worst_axis_1e-16_ohm_m2": 43.1}, "structure": {"cell": {"a": 12.036, "c": 5.822}, "sites": [["Y", "4b", 0, 0.5, 0.25], ["Y", "16k", 0.0841, 0.2169, 0], ["Al", "4a", 0, 0, 0.25], ["Al", "8h", 0.1601, 0.6601, 0]], "relaxed_in": "r²SCAN", "starting_structure": "a calculated one from the Alexandria database"}, "ground_state": {"method": "r²SCAN", "program": "dft", "energy_above_hull_meV_per_atom": 3, "magnetic_order": "none"}, "notes_on_the_results": {"notes": ["The plasma frequency is 1.76 eV in the ab plane and 3.20 along c, with a root mean square of 2.34. On their own k-mesh, these sums have 0.73 states per eV and atom at the Fermi level.", "The resistivity times λ is 43.1 × 10⁻¹⁶ Ω m² in the ab plane and 15.1 along c, with a harmonic mean of 26.6."]}, "run_times": {"this_property": ["r²SCAN single point with band energies, 18 runs (16 atoms, 160 k-points): from 9 s (bands at 29 k-points) to 71 s (bands at 1,403 k-points) on 16 vCPUs (AMD EPYC), summing to 11 min.", "BoltzTraP2, band interpolation and Boltzmann transport, 6 runs (16 atoms, 10 bands): from 4 s (29 irreducible k-points) to 69 s (2,418 irreducible k-points) on 4 vCPUs (AMD EPYC), summing to 1.7 min.", "BoltzTraP2, band interpolation and Boltzmann transport (16 atoms, 10 bands, 7,017 irreducible k-points): 4.0 min on 32 vCPUs (AMD EPYC).", "Together these used 5.3 vCPU-hours."]}}